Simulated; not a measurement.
{"formula": "CuTe", "space_group": "Pmmn", "property": "electron–phonon coupling and superconductivity", "method": {"name": "Harmonic phonons and their coupling to the electrons by linear response in PBEsol, with spin–orbit coupling, and then the isotropic Eliashberg equations, with an assumed μ* of 0.13, the conventional value (arXiv:cond-mat/9604124), which we take at the phonons' root mean square energy", "program": "dft", "known_error": "In our tests on 11 heavy superconductors it gave 0.4 to 3.4 times the measured transition temperatures, and typically 0.8 times."}, "notes": ["The mesh of phonons stands for a supercell 14 Å wide. The electrons' smearing of 0.4 eV, with which the phonons were calculated, can hide a weak charge-density wave. For the sums over the Fermi surface, the phonons and their coupling were interpolated onto a much denser mesh.", "Our own script gets the gap at 0 K, which is Δ and not 2Δ, from the isotropic transition by Mitrović's fit, the coherence length from that gap, and the penetration depth from λ and the plasma energy, as means over directions for a crystal without defects.", "It's in PBEsol since we don't run r²SCAN's linear response with spin–orbit coupling."], "caution": "Some of these results are doubtful; see the notes after them.", "structure": {"origin_choice": 2, "cell": {"a": 3.239, "b": 3.97, "c": 7.064}, "sites": [["Cu", "2a", 0.25, 0.25, 0.0349], ["Te", "2b", 0.25, 0.75, 0.2694]], "relaxed_in": "r²SCAN+rVV10", "starting_structure": "a measured one from the Crystallography Open Database"}, "values": {"electron_phonon_coupling_lambda": 0.55, "lambda_by_the_element_that_moves": {"Cu": 0.25, "Te": 0.3}, "three_lowest_branches_share_of_lambda_percent": 65, "most_strongly_coupled_share_of_the_zone_that_gives_half_of_lambda_percent": 20, "superconducting_temperature_K": 0.63, "superconducting_temperature_at_other_mu_star_K": {"0.10": 1.0, "0.16": 0.36}, "superconducting_temperature_anisotropic_K": 2.1, "superconducting_temperature_by_mcmillans_formula_K": 0.77, "superconducting_temperature_by_allen_and_dynes_formula_K": 0.79, "superconducting_gap_meV": 0.097, "gap_spread_percent": 240, "london_penetration_depth_nm": 47, "coherence_length_nm": 1100, "sommerfeld_coefficient_with_phonon_enhancement_mJ_per_K2_per_mol_of_formula_units": 2.5, "states_of_both_spins_at_fermi_level_per_eV_per_atom": 0.35, "plasma_energy_eV": 5.2, "root_mean_square_fermi_speed_1e6_m_per_s": 0.81, "coupling_weighted_logarithmic_mean_phonon_energy_meV": 6.1, "coupling_weighted_root_mean_square_phonon_energy_meV": 8.9, "lambda_times_mean_square_phonon_energy_meV2": 44, "phonon_energy_below_which_half_of_lambda_lies_meV": 6.8, "highest_phonon_energy_meV": 27}, "ground_state": {"method": "r²SCAN+rVV10", "program": "dft", "energy_above_hull_meV_per_atom": 0, "magnetic_order": "none"}, "notes_on_the_results": {"notes": ["A separate calculation in r²SCAN, without spin–orbit coupling, found an imaginary harmonic phonon, of 2.3i meV. So the crystal may distort, or its softest phonons may depend much on the method or the meshes, and these values may be well off.", "The values aren't for the structure given, but for the one to which it relaxes again in PBEsol without dispersion forces or spin–orbit coupling, where its volume is 3.1% smaller.", "The anisotropic transition temperature is from equations that let the gap vary over the Fermi surface, and follow the density of states away from the Fermi level. At a quarter of that temperature, the middle 90% of the states at the Fermi level have gaps of 0.04 to 0.43 meV, a spread of 240% of their mean.", "With an eighth of the points on the mesh for the Fermi surface, λ comes out within 1%, and the transition within 0.1 K. The full mesh's density of states is within 3% of the converged one. There were 2 runs, in which the phonons' mesh, the k-points and the Fermi surface's mesh stood for supercells of the following widths. At 12, 36 and 95 Å, the softest phonons depended much on their interpolation, and λ was 0.56. The run at 14, 28 and 110 Å gave this result. Since another run had very soft or imaginary phonons, the crystal may be nearly unstable, and the result is rougher than usual. At q = (0, 0, 0.5), q = (0, 0.5, 0), q = (0.5, 0, 0), q = (0.5, 0.5, 0) and q = (0.5, 0.5, 0.5) in the reciprocal axes of the cell that is given, where a distortion would double the primitive cell, the phonons are merely interpolated, so an instability there could be missed.", "The anisotropic transition temperature is over three times the isotropic one. It and the gaps' spread may rest on the coupling between a few states, which the mesh may not resolve."]}, "run_times": {"this_property": ["PBEsol single point (4 atoms, 108 k-points): 3 s on 4 vCPUs (AMD EPYC).", "PBEsol relaxation (4 atoms, 432 k-points, 7 steps): 13 s on 4 vCPUs (AMD EPYC).", "PBEsol relaxation (4 atoms, 2,352 k-points, 6 steps): 15 s on 16 vCPUs (AMD EPYC).", "PBEsol+SOC DFPT electron–phonon coupling with its ground state, Boltzmann resistivity and Eliashberg equations, 2 runs (4 atoms): 54 min (240 k-points, 30-point q-mesh, 15,360-point fine k- and q-mesh) and 89 min (486 k-points, 18-point q-mesh, 9,216-point fine k- and q-mesh) on 60 vCPUs (Intel Xeon).", "Together these used 143 vCPU-hours."]}}